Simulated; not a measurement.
{"film": "amorphous In–Ga–Zn oxide (In:Ga:Zn = 3:1:2)", "defect": "one added H", "series": "Added H atoms in amorphous In–Ga–Zn oxide (In:Ga:Zn = 3:1:2), from site to site", "method": "Plane-wave PAW DFT in our DFT code, at the one k-point (¼, ¼, ¼) and at the film's own fixed lattice. r²SCAN found the structures, with the middle of a smooth cutoff at 330 eV in the searches and then at 540 eV. HSE06, DD-PBE0 and HISS are single points at those structures, at 510 eV. DD-PBE0 has 1/ε∞ = 0.26 of exact exchange, by the film's calculated ε∞, and HISS is a double range-separated hybrid. An even number of electrons was relaxed without spin, and then tested for a lower magnetic state in r²SCAN, but in the hybrids only at saddles with a narrow gap. \"HSE06, relaxed\" is no single point, but has each structure converged again in HSE06. At each charge DFT relaxed starting structures about the site, and for a full shell that stayed there a learned potential proposed more. The lowest form at the site was taken, which needn't be the lowest in the cell. Where hops were searched, it then settled, step by step, into any lower minimum that it reaches with its electrons kept, either over less than 0.2 eV or, if that minimum is no hop away, by a way no higher than its lowest hop. Values are for the settled form unless they say otherwise. H was searched throughout one sphere, of radius 3.5 Å about an O, so its forms lie at different places. At +1 it's a hydroxyl. At −1 it was searched as H⁻ on metal, and separately as a hydroxyl beside two electrons that metals trap within 4.2 Å of the H, and a level takes the lower of those in each method unless it says otherwise. That second search mostly began by drawing two metals together as the O between them made way. It had no learned potential, hops or settling, so how fast its form arises is unknown, and charge 0 wasn't started from it. A formation energy has the Fermi level at the conduction edge, counts O from ½O₂ and H from ½H₂ at rest, and has Kumagai and Oba's correction for a charge's images. A level (q/q′) is the Fermi level at which those charges tie. Levels are counted from the same method's conduction edge in the perfect cell, with its atoms at rest, so a negative one is in the gap and a positive one in the band. That edge is at Γ, from a 2×2×2 mesh. Electrons that spread over more than a quarter of the atoms are the band's, and give no value. Atoms' shares and charges, lengths and harmonic wavenumbers are r²SCAN's. A free energy adds the ideal gas and three modes for each atom that comes or goes, and no other change in the film's vibrations or edges. To see whether the glass itself had relaxed, each full shell's form was undone, with any missing O put back in the best of up to 25 holes. A form one hop away wasn't, and may include such a gain. It's the end of one of the lowest few hops, and others may end lower. In, Ga and Zn count as bonded to O within 2.65, 2.35 and 2.5 Å, and to H within 2.45, 2.2 and 2.25. A bond to O is broken or made if it passes that by 0.15 Å on both sides. Coordinates are in Å from the O, the vacant site, the H or the middle of two H.", "film's_making": "The film is modelled by 7 cubic, periodic and stoichiometric cells of 168 atoms, with no surface and no hydrogen of their own. A learned potential cooled each from a melt, at 10 K/ps from 1,900 to 700 K, at no pressure. 1 more of this film's cells was dropped for beginning to crystallise. r²SCAN relaxed the cells to zero pressure, though a cube keeps a shear stress of about 1 GPa, and aged them: it put a vacancy (neutral, and +2) or a proton at each O, or a hydride beside each metal atom, relaxed, undid that and relaxed again, and kept any form that was over 0.04 eV lower with no O–O or metal–metal bond. A wider search can still find lower ones. A sputtered or ALD film isn't made so, and its structure may differ.", "known_errors": "At 34 sites r²SCAN's search was repeated with twice the effort and another seed. Of their 60 forms, 49 kept their energy within 0.05 eV. Seven came out lower, by up to 0.4 eV (about 30% of r²SCAN's gap), and four higher, by up to 0.75. Forms in five compositions were relaxed again in cells eight times as large, in r²SCAN at the lower cutoff and with no new search. Some bare vacancies then gave their electrons to the band, and fell by 0.4 to 1.5 eV (30% of r²SCAN's gap or more), so the small cell can hold forms that a film wouldn't. They were all three neutral ones whose filled level lay within 0.3 eV of the conduction edge, three of 13 from there to 0.7, and seven of nine at +1 within 0.6, but none of 13 deeper forms. With electrons kept at the defect, 39 levels moved by 0.05 eV (root mean square; 4% of that gap), and 81 formation energies by 0.06, but 20 others, in which more than five atoms move over 0.5 Å, by 0.18 (15%). At the same structures, 16 r²SCAN levels differed in VASP by 0.04 eV, and 40 formation energies by 0.07 (root mean squares; 3 and 5% of the gap). From each method's conduction edge, 29 levels lay on average 0.57 eV higher in r²SCAN than in the RPA with G₀W₀'s edge, and 0.40 higher in HSE06 (19 and 14% of G₀W₀'s gap). DD-PBE0's and HISS's differed from the RPA's by 2 and 5% of it (root mean squares), though their gaps are 17% wider. Those tests were made before the hydroxyl was searched at −1. With about twice the starts its energy stayed within 0.05 eV at 17 of 24 sites, fell at six, by up to 0.3 eV (about 25% of r²SCAN's gap), and rose at one, by 0.4. A site then also starts from the whole cell's other minima, which lowered about one in eight, by a median of 0.3 eV and up to 1.2. Others may be missed by as much. In cells eight times as large, 20 forms with two electrons trapped beside one H were relaxed again too. Five of the nine whose filled level lay over r²SCAN's conduction edge or within 0.3 eV of it gave them to the band, but none of 11 deeper ones. With their electrons kept, their levels moved by 0.05 eV (root mean square; 3% of r²SCAN's gap). With the hydroxyl, 13 r²SCAN levels differed in VASP by 0.02 eV (2% of the gap), and 11 lay on average 0.57 eV over the RPA's, HSE06's 0.36 over, DD-PBE0's 0.04 under and HISS's 0.06 over (19, 12, 1 and 2% of G₀W₀'s gap). The correction for images puts its whole charge at the H, which by a model of two point charges lowers its level by about 0.02 eV.", "lab_check": "We found no measured thermodynamic level or formation energy of this defect in an amorphous film, so those and their trends with composition are unchecked. r²SCAN and HSE06 make H a shallow donor in crystalline ZnO, In₂O₃ and β-Ga₂O₃, as H or muonium is observed to be, while DD-PBE0 and HISS put its (+1/−1) level 0.3 eV under β-Ga₂O₃'s conduction edge. In dense amorphous InGaZnO₄ each method makes the lowest H⁺ stabler than the lowest H⁻ up to the conduction edge, in all eight cells, and in HSE06 no neutral atom was stable at any of 58 sites, as measured carriers and muons imply. A hydroxyl beside two trapped electrons, which was searched after that check, is stabler than the cell's lowest H⁺ at the edge in one of them in DD-PBE0 and HISS, and in none in r²SCAN or HSE06. With no bar set, H⁻'s filled level there (at the 50 or so sites where it stood out from the valence band) was on average 27% shallower in HSE06 than a measured state that grows with H but may be OH's, and 3 to 6% deeper in HISS and DD-PBE0. Five of hydrogen's harmonic wavenumbers in crystalline ZnO and In₂O₃ were 5.3% from measured ones in r²SCAN (root mean square, with the stretches' anharmonicity taken out), which just misses our bar of 5%. HSE06's gap of amorphous InGaZnO₄ is 21% under measured ones, and DD-PBE0's and HISS's are 8 to 9% over.", "cell": {"atoms": "In36 Ga12 Zn24 O96", "side_Å": 12.86, "film's_density_g/cm³": 6.19}, "site": "cell 6, site 148, an O that was chosen at random, apart from its cell's others", "cell's_gap_eV": {"r²SCAN": 1.11, "HSE06": 2.2, "DD-PBE0": 2.98, "HISS": 3.09, "HSE06, relaxed": 2.25}, "calculated_static_permittivity_in_the_correction": 13.9, "charges": [{"charge": "+1", "starting_structures": "57, of which 17 went to another place or bonding", "hydrogen_is": "a hydroxyl", "hydrogen": [{"nearest_O_Å": 1.015, "next_O_Å": 1.53, "between_those_O_Å": 2.54, "nearest_O's_metals": "Ga at 1.86 Å (5 O), In at 2.11 Å (6 O)", "Bader_charge_e": 0.63}], "from_the_chosen_site_Å": 4.93, "film's_change": {"furthest_move": "O by 0.91 Å", "move_over_0.5_Å": "4 O and 1 In", "bonds_broken": "2 In–O, 1 Ga–O and 1 Zn–O", "bonds_made": "2 In–O and 1 Ga–O"}, "atoms_within_3.5_Å_xyz": "H 0.00 0.00 0.00; O -0.81 0.24 -0.56; O 1.32 -0.26 0.73; Ga -0.16 1.67 -1.57; O -1.09 0.12 2.09; In 0.21 -1.55 2.14; In -2.65 -0.16 0.40; O 0.48 -2.38 -1.17; O 0.10 2.79 0.05; In 2.50 -1.42 -0.54; In -0.42 2.16 1.94; O -1.99 -2.19 0.78; O 1.65 1.85 -2.00; Zn 2.33 0.51 2.15; O -0.49 0.53 -3.16; In -1.66 -2.75 -1.22", "H's_wavenumbers_cm⁻¹": [2718, 1294, 991], "formation_energy_eV": {"r²SCAN": -1.32, "HSE06": -1.11, "DD-PBE0": -0.77, "HISS": -0.63, "HSE06, relaxed": -1.08}, "of_which_the_images'_correction_in_r²SCAN_eV": 0.08, "to_add_for_a_free_energy_eV": {"for its H, against 0.05 bar of H₂": {"100 °C": 0.43}}}, {"charge": "0", "searched_without": "any start from the hydroxyl beside trapped electrons, which with one electron may be a form too, and the lowest", "starting_structures": "2, of which 2 gave electrons to the conduction band", "no_form": "r²SCAN found none here, and the hybrids weren't tried."}, {"charge": "−1", "searched_as": "H⁻ on metal", "starting_structures": "45, of which 17 gave electrons to the conduction band and 3 went to another place or bonding", "hydrogen_is": "H on metal", "hydrogen": [{"nearest_O_Å": 2.279, "its_metals": "Ga at 1.73 Å (4 O), In at 1.92 Å (4 O), In at 2.35 Å (6 O)", "Bader_charge_e": -0.47}], "from_the_chosen_site_Å": 2.36, "film's_change": {"furthest_move": "O by 0.75 Å", "move_over_0.5_Å": "1 O", "bonds_broken": "1 In–O", "bonds_made": "2 In–O"}, "atoms_within_3.5_Å_xyz": "H 0.00 0.00 0.00; Ga 1.71 -0.23 -0.13; In -0.77 0.53 -1.68; O 1.38 0.28 1.79; In -0.59 1.20 1.93; O 1.20 -0.29 -2.02; O -1.36 1.99 -0.21; O -1.07 -2.27 -0.01; O 2.03 -2.02 0.48; O -2.36 -0.16 1.93; O -2.63 -0.36 -1.72; Zn -1.74 -2.02 1.75; O 3.21 0.89 -0.18; O 0.52 3.07 1.39; O 1.24 2.95 -1.41", "H's_wavenumbers_cm⁻¹": [1438, 1208, 669], "highest_filled_Kohn–Sham_level_with_over_8%_on_H,_where_near_or_over_the_valence_edge_eV": {"r²SCAN": -0.9, "HSE06": -1.76, "DD-PBE0": -2.53, "HISS": -2.58, "HSE06, relaxed": -1.78}, "formation_energy_eV": {"r²SCAN": 2.05, "HSE06": 1.9, "DD-PBE0": 1.56, "HISS": 1.52, "HSE06, relaxed": 1.87}, "of_which_the_images'_correction_in_r²SCAN_eV": 0.1, "to_add_for_a_free_energy_eV": {"for its H, against 0.05 bar of H₂": {"100 °C": 0.32, "250 °C": 0.44}}}, {"charge": "−1", "searched_as": "a hydroxyl beside two trapped electrons", "starting_structures": "97, of which 8 went to another place or bonding, 70 gave electrons to the conduction band and 3 trapped their charge elsewhere in the film. The structure given was relaxed from a minimum of another search in this cell", "hydrogen_is": "a hydroxyl", "hydrogen": [{"nearest_O_Å": 0.977, "next_O_Å": 2.01, "between_those_O_Å": 2.69, "nearest_O's_metals": "In at 2.16 Å (6 O), In at 2.25 Å (6 O), In at 2.37 Å (7 O)", "Bader_charge_e": 0.58}], "trapped_electrons": {"of_the_highest_filled_level": "In with 4 O has 16% (and gains 0.63 e), Zn with 3 O has 13% (and gains 0.28 e), Zn with 4 O has 12% (and gains 0.26 e)", "closest_of_those_metals": "Zn–Zn at 2.73 Å, against 3.22 in the perfect film"}, "from_the_chosen_site_Å": 2.67, "film's_change": {"furthest_move": "O by 2.09 Å", "move_over_0.5_Å": "5 O, 1 In and 2 Zn", "bonds_broken": "2 In–O and 5 Zn–O", "bonds_made": "4 In–O, 1 Ga–O and 2 Zn–O"}, "atoms_within_3.5_Å_xyz": "H 0.00 0.00 0.00; O 0.88 -0.42 -0.10; O -1.05 0.86 -1.49; O -1.36 -1.15 1.27; In 0.94 0.00 -2.21; Zn -0.79 2.32 -0.28; In -0.34 -2.45 -0.13; Zn -0.04 -0.57 2.50; In 2.27 1.06 0.88; O 0.82 2.51 0.80; O -0.11 -1.87 -2.28; O 1.66 0.14 2.73; Ga -2.87 0.64 -1.43; O 2.77 1.08 -1.44; O -2.37 2.31 0.90; In -2.82 0.52 1.89", "H's_wavenumbers_cm⁻¹": [3514, 979, 804], "trapped_electrons'_Kohn–Sham_level_eV": {"r²SCAN": -0.55, "HSE06": -1.18, "DD-PBE0": -1.91, "HISS": -1.74, "HSE06, relaxed": -1.2}, "formation_energy_eV": {"r²SCAN": 1.61, "HSE06": 1.49, "DD-PBE0": 1.15, "HISS": 1.28, "HSE06, relaxed": 1.45}, "of_which_the_images'_correction_in_r²SCAN_eV": 0.03, "relaxed_at_+1,_in_r²SCAN_at_the_lower_cutoff": {"over_the_form_given_at_+1_eV": 1.88, "film's_furthest_atom_from_its_first_place_Å": 2.19}}], "level_(+1/−1)_from_the_conduction_edge_eV": {"r²SCAN": 1.47, "HSE06": 1.3, "DD-PBE0": 0.96, "HISS": 0.96, "HSE06, relaxed": 1.26}, "that_level_with_each_form_at_−1_eV": {"searched as H⁻ on metal": {"r²SCAN": 1.68, "HSE06": 1.51, "DD-PBE0": 1.17, "HISS": 1.08, "HSE06, relaxed": 1.48}, "searched as a hydroxyl beside two trapped electrons": {"r²SCAN": 1.47, "HSE06": 1.3, "DD-PBE0": 0.96, "HISS": 0.96, "HSE06, relaxed": 1.26}}, "stable_charge_at_the_conduction_edge,_before_any_hop": {"r²SCAN": "+1", "HSE06": "+1", "DD-PBE0": "+1", "HISS": "+1", "HSE06, relaxed": "+1"}, "those_methods_agree_on_it": true, "notes": ["At charge +1, it settled outside the places or the bonding that were searched, and the values are for where it went.", "At charge +1, the film doesn't go back once the defect is undone, but in r²SCAN stays 0.46 eV over where it began.", "In the second form at −1, the film doesn't go back once the defect is undone, but in r²SCAN stays 0.68 eV over where it began."], "note_on_the_runs": "A run of rough relaxations has up to four, with the time of all and the steps of the longest.", "run_times": ["rough r²SCAN relaxations of a search, in our DFT code, 33 runs (168 to 169 atoms): 51 to 569 s each on 8 vCPUs (AMD EPYC).", "relaxations with a learned potential, and not DFT, 2 runs (169 atoms): 7 s each on one shared H100.", "r²SCAN relaxation and single point, in our DFT code, 6 runs (168 to 169 atoms): 174 to 354 s each on 8 vCPUs (AMD EPYC, Intel Xeon).", "single points in HSE06, DD-PBE0, HISS, with the search for lower states, in our DFT code, 3 runs (168 to 169 atoms): 40 to 82 s each on one H200.", "HSE06 relaxation and single point, in our DFT code, 2 runs (168 to 169 atoms): 24 to 32 s each on one H200.", "r²SCAN force constants by finite differences, in our DFT code, 3 runs (169 atoms): 245 to 480 s each on 8 vCPUs (AMD EPYC).", "HSE06 relaxation and single point, in our DFT code, 2 runs (169 atoms): 24 to 26 s each on one H100.", "the molecule H₂ in each method, in our DFT code (2 atoms): 46 s on one H200.", "rough r²SCAN relaxations of a search, in our DFT code, 27 runs (168 to 169 atoms): 201 to 2,270 s each on 4 vCPUs (AMD EPYC, Intel Xeon).", "single points in HSE06, DD-PBE0, HISS, with the search for lower states, in our DFT code (169 atoms): 46 s on one H100.", "single points in r²SCAN, HSE06, DD-PBE0, HISS, with the search for lower states, in our DFT code (168 atoms): 137 s on one H200.", "single points in HSE06, with the search for lower states, in our DFT code (168 atoms): 41 s on one H200."]}